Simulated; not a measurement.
{"material": "amorphous Si₀.₇Ta₀.₃O₁.₈₄N₀.₂ on 4H-SiC", "family": "amorphous insulators on GaN and silicon carbide", "design": {"channel": "4H-SiC", "host": "Si", "guest": "Ta", "share": 0.3, "nitrogen": 0.1}, "what": "one periodic stack of amorphous Si₀.₇Ta₀.₃O₁.₈₄N₀.₂ and 4H-SiC(0001), with two interfaces", "formula": "Ta10C120H24N8O73Si144", "method": "Quenched from the melt with the learned potential PET-MAD, and partly relaxed in r²SCAN with the channel's inner planes held. The barriers use this stack's line-up, HSE06 edges for the channel, and dielectric-dependent PBE0 edges for the vibrating glass. The channel is two mirrored halves, whose backs are capped with hydrogen and face each other across a gap.", "check_against_measurements": {"summary": "Barriers for holes were compared with 18 photoemission values from three groups, mostly of simple oxides on GaN. A change of insulator within one group's values was 0.63 eV off, against 1.03 eV for predicting no change, but among the metal oxides alone it was hardly better than predicting no change. Barriers for electrons failed the same check (1.6 eV off, no better than no change), and oxynitrides, the interface's own dipole and the other properties are unchecked.", "properties": {"barrier for holes": {"bar": "missed, with an error in a change of 0.63 eV, where 0.5 was allowed and predicting no change gives 1.03", "least_change_taken_as_resolved": "0.65 eV"}}, "failed": {"barrier for electrons": "an error in a change of 1.63 eV, against a bar of 0.50 and 1.60 for predicting no change"}}, "known_limit": "Against 12 measured cases on GaN and SiC, ten of this method's conduction edges were within about 0.8 eV, as often high as low. MgO's was about 3 eV too low, and that of an oxide of Al and Ti 1.5 eV too high. So a change in the barrier for electrons between insulators was no better than predicting none.", "caveats": ["By our own rule, a cell is partly crystallised if its cations' strongest Bragg peak is over half a perfect crystal's. Glassy ones have 0.15 to 0.4 of it, and some lie between.", "The hybrid's gaps of these glasses can miss those of real films by about 2 eV either way. Silica's is 9.9 eV against a measured 8.9 (Afanas'ev and Stesmans, 2000), and MgO's barriers on GaN are 2.3 eV for holes and 0.1 for electrons, against a measured 1.2 and 2.8 (Supardan and colleagues, 2019)."], "against_photoemission": "This very pair wasn't compared. In the check's SiO₂ on 4H-SiC, the insulator's conduction edge over the channel's valence edge is 0.13 eV above one group's measured value, and the barrier for holes is 0.88 eV above one group's measured value. Nitrogen moves the valence edge, and this design may miss by another amount.", "quench_ps": 13.8, "partly_crystallised": false, "strongest_bragg_peak_of_the_cations": 0.214, "barriers_ev": {"electrons": 1.798, "holes": 1.631}, "r2scan_gap_at_one_k_point_ev": 1.524, "largest_force_left_ev_angstrom": 0.056, "structure_from_learned_potential": {"lattice_angstrom": [[9.228, 5.328, 0.0], [-9.228, 5.328, 0.0], [0.0, 0.0, 45.655]], "sites_fractional": [["Si", 0.9971, 0.5064, 0.5989], ["Si", 0.1631, 0.8442, 0.6029], ["Si", 0.9985, 0.0061, 0.5975], ["Si", 0.1755, 0.3458, 0.6015], ["Si", 0.3261, 0.6749, 0.6011], ["Si", 0.3294, 0.1731, 0.6007], ["Si", 0.5009, 0.5099, 0.5999], ["Si", 0.6692, 0.8457, 0.6015], ["Si", 0.5015, 0.0077, 0.5943], ["Si", 0.6643, 0.3394, 0.6003], ["Si", 0.8338, 0.678, 0.6028], ["Si", 0.8406, 0.1713, 0.5993], ["C", 0.1635, 0.6761, 0.5868], ["C", 0.3339, 0.0071, 0.5872], ["C", 0.167, 0.1754, 0.586], ["C", 0.3352, 0.5118, 0.5864], ["C", 0.4983, 0.8381, 0.5873], ["C", 0.4979, 0.3388, 0.587], ["C", 0.6682, 0.6766, 0.5879], ["C", 0.8319, 0.0039, 0.5847], ["C", 0.6705, 0.1737, 0.5868], ["C", 0.8293, 0.5072, 0.5871], ["C", 0.9983, 0.8378, 0.5862], ["C", 0.0048, 0.3407, 0.5871], ["Si", 0.1659, 0.6684, 0.5455], ["Si", 0.3327, 0.0007, 0.5448], ["Si", 0.167, 0.169, 0.545], ["Si", 0.3331, 0.5019, 0.5452], ["Si", 0.4996, 0.8332, 0.5449], ["Si", 0.4994, 0.3344, 0.5453], ["Si", 0.6677, 0.6689, 0.5458], ["Si", 0.833, 0.0, 0.5444], ["Si", 0.6676, 0.1681, 0.5445], ["Si", 0.8324, 0.5021, 0.5455], ["Si", 0.9992, 0.8328, 0.5453], ["Si", 0.0017, 0.3344, 0.5453], ["C", 0.1667, 0.5, 0.5314], ["C", 0.3333, 0.8333, 0.5314], ["C", 0.1667, 1.0, 0.5314], ["C", 0.3333, 0.3333, 0.5314], ["C", 0.5, 0.6667, 0.5314], ["C", 0.5, 0.1667, 0.5314], ["C", 0.6667, 0.5, 0.5314], ["C", 0.8333, 0.8333, 0.5314], ["C", 0.6667, 1.0, 0.5314], ["C", 0.8333, 0.3333, 0.5314], ["C", 0.0, 0.6667, 0.5314], ["C", 0.0, 0.1667, 0.5314], ["Si", 0.1667, 0.5, 0.4899], ["Si", 0.3333, 0.8333, 0.4899], ["Si", 0.1667, 1.0, 0.4899], ["Si", 0.3333, 0.3333, 0.4899], ["Si", 0.5, 0.6667, 0.4899], ["Si", 0.5, 0.1667, 0.4899], ["Si", 0.6667, 0.5, 0.4899], ["Si", 0.8333, 0.8333, 0.4899], ["Si", 0.6667, 1.0, 0.4899], ["Si", 0.8333, 0.3333, 0.4899], ["Si", 0.0, 0.6667, 0.4899], ["Si", 0.0, 0.1667, 0.4899], ["C", 0.1667, 0.6667, 0.4761], ["C", 0.3333, 0.0, 0.4761], ["C", 0.1667, 0.1667, 0.4761], ["C", 0.3333, 0.5, 0.4761], ["C", 0.5, 0.8333, 0.4761], ["C", 0.5, 0.3333, 0.4761], ["C", 0.6667, 0.6667, 0.4761], ["C", 0.8333, 0.0, 0.4761], ["C", 0.6667, 0.1667, 0.4761], ["C", 0.8333, 0.5, 0.4761], ["C", 0.0, 0.8333, 0.4761], ["C", 0.0, 0.3333, 0.4761], ["Si", 0.1667, 0.6667, 0.4348], ["Si", 0.3333, 0.0, 0.4348], ["Si", 0.1667, 0.1667, 0.4348], ["Si", 0.3333, 0.5, 0.4348], ["Si", 0.5, 0.8333, 0.4348], ["Si", 0.5, 0.3333, 0.4348], ["Si", 0.6667, 0.6667, 0.4348], ["Si", 0.8333, 0.0, 0.4348], ["Si", 0.6667, 0.1667, 0.4348], ["Si", 0.8333, 0.5, 0.4348], ["Si", 0.0, 0.8333, 0.4348], ["Si", 0.0, 0.3333, 0.4348], ["C", 1.0, 0.5, 0.4211], ["C", 0.1667, 0.8333, 0.4211], ["C", 0.0, 0.0, 0.4211], ["C", 0.1667, 0.3333, 0.4211], ["C", 0.3333, 0.6667, 0.4211], ["C", 0.3333, 0.1667, 0.4211], ["C", 0.5, 0.5, 0.4211], ["C", 0.6667, 0.8333, 0.4211], ["C", 0.5, 1.0, 0.4211], ["C", 0.6667, 0.3333, 0.4211], ["C", 0.8333, 0.6667, 0.4211], ["C", 0.8333, 0.1667, 0.4211], ["Si", 1.0, 0.5, 0.3797], ["Si", 0.1667, 0.8333, 0.3797], ["Si", 0.0, 0.0, 0.3797], ["Si", 0.1667, 0.3333, 0.3797], ["Si", 0.3333, 0.6667, 0.3797], ["Si", 0.3333, 0.1667, 0.3797], ["Si", 0.5, 0.5, 0.3797], ["Si", 0.6667, 0.8333, 0.3797], ["Si", 0.5, 1.0, 0.3797], ["Si", 0.6667, 0.3333, 0.3797], ["Si", 0.8333, 0.6667, 0.3797], ["Si", 0.8333, 0.1667, 0.3797], ["C", 0.1667, 0.6667, 0.3658], ["C", 0.3333, 0.0, 0.3658], ["C", 0.1667, 0.1667, 0.3658], ["C", 0.3333, 0.5, 0.3658], ["C", 0.5, 0.8333, 0.3658], ["C", 0.5, 0.3333, 0.3658], ["C", 0.6667, 0.6667, 0.3658], ["C", 0.8333, 0.0, 0.3658], ["C", 0.6667, 0.1667, 0.3658], ["C", 0.8333, 0.5, 0.3658], ["C", 0.0, 0.8333, 0.3658], ["C", 0.0, 0.3333, 0.3658], ["H", 0.1667, 0.6667, 0.3424], ["H", 0.3333, 0.0, 0.3424], ["H", 0.1667, 0.1667, 0.3424], ["H", 0.3333, 0.5, 0.3424], ["H", 0.5, 0.8333, 0.3424], ["H", 0.5, 0.3333, 0.3424], ["H", 0.6667, 0.6667, 0.3424], ["H", 0.8333, 0.0, 0.3424], ["H", 0.6667, 0.1667, 0.3424], ["H", 0.8333, 0.5, 0.3424], ["H", 0.0, 0.8333, 0.3424], ["H", 0.0, 0.3333, 0.3424], ["Si", 0.0034, 0.4992, 0.9994], ["Si", 0.1667, 0.8395, 0.9976], ["Si", 0.0035, 0.0012, 0.0009], ["Si", 0.1667, 0.3316, 0.9991], ["Si", 0.3406, 0.6729, 0.9985], ["Si", 0.3371, 0.1775, 0.9986], ["Si", 0.5093, 0.5006, 0.0001], ["Si", 0.6712, 0.8325, 0.0011], ["Si", 0.505, 0.0018, 0.0013], ["Si", 0.6683, 0.3323, 0.0012], ["Si", 0.8337, 0.6702, 0.9994], ["Si", 0.8362, 0.1681, 0.0014], ["C", 0.1704, 0.6711, 0.0112], ["C", 0.3356, 0.0053, 0.0116], ["C", 0.1695, 0.1689, 0.0139], ["C", 0.3374, 0.5015, 0.0112], ["C", 0.504, 0.8344, 0.0148], ["C", 0.5036, 0.3347, 0.0151], ["C", 0.6696, 0.6672, 0.0147], ["C", 0.8362, 0.001, 0.014], ["C", 0.67, 0.1681, 0.0146], ["C", 0.8368, 0.5028, 0.0123], ["C", 0.0012, 0.8332, 0.0138], ["C", 0.0041, 0.3353, 0.0147], ["Si", 0.1674, 0.6678, 0.0541], ["Si", 0.3332, 0.001, 0.0543], ["Si", 0.1675, 0.1673, 0.0551], ["Si", 0.334, 0.5003, 0.0542], ["Si", 0.5005, 0.8331, 0.0555], ["Si", 0.5001, 0.3332, 0.0556], ["Si", 0.6671, 0.6665, 0.0556], ["Si", 0.8338, 0.0001, 0.0553], ["Si", 0.6671, 0.1669, 0.0557], ["Si", 0.8341, 0.5009, 0.0547], ["Si", 0.0002, 0.833, 0.055], ["Si", 0.0011, 0.3337, 0.0554], ["C", 0.1667, 0.5, 0.0688], ["C", 0.3333, 0.8333, 0.0688], ["C", 0.1667, 1.0, 0.0688], ["C", 0.3333, 0.3333, 0.0688], ["C", 0.5, 0.6667, 0.0688], ["C", 0.5, 0.1667, 0.0688], ["C", 0.6667, 0.5, 0.0688], ["C", 0.8333, 0.8333, 0.0688], ["C", 0.6667, 1.0, 0.0688], ["C", 0.8333, 0.3333, 0.0688], ["C", 0.0, 0.6667, 0.0688], ["C", 0.0, 0.1667, 0.0688], ["Si", 0.1667, 0.5, 0.1103], ["Si", 0.3333, 0.8333, 0.1103], ["Si", 0.1667, 1.0, 0.1103], ["Si", 0.3333, 0.3333, 0.1103], ["Si", 0.5, 0.6667, 0.1103], ["Si", 0.5, 0.1667, 0.1103], ["Si", 0.6667, 0.5, 0.1103], ["Si", 0.8333, 0.8333, 0.1103], ["Si", 0.6667, 1.0, 0.1103], ["Si", 0.8333, 0.3333, 0.1103], ["Si", 0.0, 0.6667, 0.1103], ["Si", 0.0, 0.1667, 0.1103], ["C", 0.1667, 0.6667, 0.1241], ["C", 0.3333, 0.0, 0.1241], ["C", 0.1667, 0.1667, 0.1241], ["C", 0.3333, 0.5, 0.1241], ["C", 0.5, 0.8333, 0.1241], ["C", 0.5, 0.3333, 0.1241], ["C", 0.6667, 0.6667, 0.1241], ["C", 0.8333, 0.0, 0.1241], ["C", 0.6667, 0.1667, 0.1241], ["C", 0.8333, 0.5, 0.1241], ["C", 0.0, 0.8333, 0.1241], ["C", 0.0, 0.3333, 0.1241], ["Si", 0.1667, 0.6667, 0.1655], ["Si", 0.3333, 0.0, 0.1655], ["Si", 0.1667, 0.1667, 0.1655], ["Si", 0.3333, 0.5, 0.1655], ["Si", 0.5, 0.8333, 0.1655], ["Si", 0.5, 0.3333, 0.1655], ["Si", 0.6667, 0.6667, 0.1655], ["Si", 0.8333, 0.0, 0.1655], ["Si", 0.6667, 0.1667, 0.1655], ["Si", 0.8333, 0.5, 0.1655], ["Si", 0.0, 0.8333, 0.1655], ["Si", 0.0, 0.3333, 0.1655], ["C", 1.0, 0.5, 0.1791], ["C", 0.1667, 0.8333, 0.1791], ["C", 0.0, 0.0, 0.1791], ["C", 0.1667, 0.3333, 0.1791], ["C", 0.3333, 0.6667, 0.1791], ["C", 0.3333, 0.1667, 0.1791], ["C", 0.5, 0.5, 0.1791], ["C", 0.6667, 0.8333, 0.1791], ["C", 0.5, 1.0, 0.1791], ["C", 0.6667, 0.3333, 0.1791], ["C", 0.8333, 0.6667, 0.1791], ["C", 0.8333, 0.1667, 0.1791], ["Si", 1.0, 0.5, 0.2206], ["Si", 0.1667, 0.8333, 0.2206], ["Si", 0.0, 0.0, 0.2206], ["Si", 0.1667, 0.3333, 0.2206], ["Si", 0.3333, 0.6667, 0.2206], ["Si", 0.3333, 0.1667, 0.2206], ["Si", 0.5, 0.5, 0.2206], ["Si", 0.6667, 0.8333, 0.2206], ["Si", 0.5, 1.0, 0.2206], ["Si", 0.6667, 0.3333, 0.2206], ["Si", 0.8333, 0.6667, 0.2206], ["Si", 0.8333, 0.1667, 0.2206], ["C", 0.1667, 0.6667, 0.2344], ["C", 0.3333, 0.0, 0.2344], ["C", 0.1667, 0.1667, 0.2344], ["C", 0.3333, 0.5, 0.2344], ["C", 0.5, 0.8333, 0.2344], ["C", 0.5, 0.3333, 0.2344], ["C", 0.6667, 0.6667, 0.2344], ["C", 0.8333, 0.0, 0.2344], ["C", 0.6667, 0.1667, 0.2344], ["C", 0.8333, 0.5, 0.2344], ["C", 0.0, 0.8333, 0.2344], ["C", 0.0, 0.3333, 0.2344], ["H", 0.1667, 0.6667, 0.2579], ["H", 0.3333, 0.0, 0.2579], ["H", 0.1667, 0.1667, 0.2579], ["H", 0.3333, 0.5, 0.2579], ["H", 0.5, 0.8333, 0.2579], ["H", 0.5, 0.3333, 0.2579], ["H", 0.6667, 0.6667, 0.2579], ["H", 0.8333, 0.0, 0.2579], ["H", 0.6667, 0.1667, 0.2579], ["H", 0.8333, 0.5, 0.2579], ["H", 0.0, 0.8333, 0.2579], ["H", 0.0, 0.3333, 0.2579], ["O", 0.4313, 0.0268, 0.8932], ["O", 0.9238, 0.5962, 0.6813], ["O", 0.9766, 0.473, 0.7667], ["Ta", 0.5222, 0.3838, 0.7678], ["Si", 0.4703, 0.5498, 0.8977], ["Ta", 0.0686, 0.9224, 0.9321], ["O", 0.0379, 0.0262, 0.7858], ["O", 0.9101, 0.265, 0.7251], ["Si", 0.9419, 0.1426, 0.7064], ["O", 0.9877, 0.505, 0.6337], ["O", 0.1594, 0.7192, 0.7418], ["O", 0.5004, 0.6547, 0.8205], ["Si", 0.7772, 0.6903, 0.7336], ["Si", 0.458, 0.492, 0.8327], ["N", 0.0004, 0.137, 0.8368], ["O", 0.3704, 0.7045, 0.9627], ["O", 0.7489, 0.6811, 0.698], ["Ta", 0.5056, 0.6507, 0.7783], ["O", 0.3725, 0.2086, 0.7876], ["O", 0.1675, 0.12, 0.9187], ["O", 0.2045, 0.9214, 0.8216], ["O", 0.1448, 0.3372, 0.8763], ["O", 0.2992, 0.7952, 0.6886], ["N", 0.662, 0.8211, 0.9631], ["Si", 0.2772, 0.6528, 0.6713], ["O", 0.0788, 0.1622, 0.6827], ["O", 0.076, 0.5459, 0.8886], ["Si", 0.9885, 0.3214, 0.9509], ["Si", 0.0096, 0.6341, 0.7605], ["Si", 0.8749, 0.7118, 0.6738], ["O", 0.8487, 0.1579, 0.6342], ["O", 0.9964, 0.0098, 0.6329], ["O", 0.1185, 0.5196, 0.6807], ["O", 0.8852, 0.6276, 0.7395], ["N", 0.1431, 0.3155, 0.9609], ["O", 0.8479, 0.1836, 0.9658], ["Si", 0.2468, 0.271, 0.9389], ["Ta", 0.1351, 0.0445, 0.6619], ["Si", 0.9628, 0.4818, 0.6683], ["N", 0.6289, 0.6003, 0.7552], ["O", 0.5416, 0.3284, 0.9143], ["O", 0.0126, 0.9973, 0.9657], ["Si", 0.938, 0.9886, 0.8145], ["O", 0.8239, 0.2401, 0.8007], ["Si", 0.7346, 0.7397, 0.9411], ["O", 0.347, 0.4136, 0.9178], ["O", 0.8744, 0.8477, 0.9205], ["O", 0.3753, 0.341, 0.68], ["O", 0.0024, 0.4723, 0.9638], ["O", 0.4336, 0.6699, 0.8851], ["N", 0.5426, 0.2043, 0.8449], ["O", 0.6042, 0.0721, 0.6561], ["Ta", 0.4471, 0.2016, 0.8793], ["O", 0.6771, 0.0778, 0.7562], ["O", 0.8294, 0.3234, 0.6752], ["O", 0.295, 0.0722, 0.6931], ["Si", 0.1751, 0.2491, 0.8501], ["O", 0.2846, 0.3845, 0.8287], ["O", 0.6314, 0.9876, 0.8562], ["O", 0.3775, 0.5818, 0.6783], ["O", 0.5413, 0.4936, 0.9647], ["O", 0.8308, 0.6927, 0.6389], ["O", 0.6744, 0.3417, 0.7606], ["O", 0.6191, 0.6353, 0.9166], ["Si", 0.0142, 0.9883, 0.7514], ["O", 0.1603, 0.8751, 0.637], ["Ta", 0.3796, 0.1002, 0.8184], ["Si", 0.5234, 0.8495, 0.9521], ["O", 0.4183, 0.9861, 0.7387], ["O", 0.2133, 0.3712, 0.6371], ["O", 0.1534, 0.854, 0.9618], ["O", 0.4977, 0.5127, 0.6355], ["Ta", 0.8183, 0.2812, 0.7593], ["Ta", 0.2473, 0.8891, 0.7187], ["O", 0.9274, 0.8444, 0.8283], ["O", 0.8862, 0.2903, 0.8622], ["O", 0.022, 0.1224, 0.735], ["O", 0.6706, 0.8758, 0.6366], ["Si", 0.0203, 0.3752, 0.885], ["N", 0.3523, 0.2246, 0.9613], ["O", 0.4994, 0.481, 0.8672], ["O", 0.2835, 0.7856, 0.8654], ["O", 0.4783, 0.8013, 0.7641], ["O", 0.3623, 0.4736, 0.7704], ["O", 0.5531, 0.8902, 0.9183], ["O", 0.1021, 0.8098, 0.9023], ["O", 0.5203, 0.9891, 0.966], ["Si", 0.6627, 0.242, 0.6645], ["O", 0.777, 0.9668, 0.8099], ["O", 0.3036, 0.162, 0.6358], ["N", 0.2775, 0.1658, 0.8568], ["O", 0.96, 0.3044, 0.9167], ["O", 0.3117, 0.6896, 0.6363], ["Si", 0.5136, 0.9687, 0.7652], ["O", 0.0148, 0.8674, 0.6834], ["Ta", 0.8076, 0.1347, 0.8345], ["Si", 0.1176, 0.7067, 0.8776], ["Si", 0.5282, 0.3435, 0.9493], ["O", 0.4696, 0.0094, 0.7961], ["O", 0.6511, 0.3208, 0.9655], ["Si", 0.7359, 0.0255, 0.657], ["O", 0.8531, 0.8544, 0.7455], ["O", 0.0167, 0.681, 0.8492], ["O", 0.5515, 0.4568, 0.8089], ["O", 0.5716, 0.2607, 0.6903], ["O", 0.8213, 0.6832, 0.9634], ["O", 0.4259, 0.2943, 0.7325], ["O", 0.0107, 0.7103, 0.7909], ["Si", 0.4187, 0.2445, 0.6993], ["Si", 0.0406, 0.7879, 0.8223], ["N", 0.793, 0.0234, 0.6898], ["Ta", 0.4741, 0.8741, 0.8809], ["Si", 0.3618, 0.4494, 0.6581], ["O", 0.6547, 0.3279, 0.6357], ["O", 0.1352, 0.9502, 0.7407]]}, "structure_after_r2scan": {"lattice_angstrom": [[9.228, 5.328, 0.0], [-9.228, 5.328, 0.0], [0.0, 0.0, 45.655]], "sites_fractional": [["Si", 0.9955, 0.5003, 0.5991], ["Si", 0.1613, 0.8384, 0.6027], ["Si", 0.9965, 0.0014, 0.5976], ["Si", 0.174, 0.3394, 0.6016], ["Si", 0.3251, 0.6688, 0.6013], ["Si", 0.3275, 0.167, 0.6008], ["Si", 0.4991, 0.503, 0.6003], ["Si", 0.6671, 0.8396, 0.6007], ["Si", 0.5006, 0.0034, 0.5953], ["Si", 0.6626, 0.3339, 0.6003], ["Si", 0.8314, 0.6708, 0.6025], ["Si", 0.839, 0.1665, 0.5993], ["C", 0.1621, 0.6706, 0.5872], ["C", 0.3327, 0.0021, 0.5873], ["C", 0.1655, 0.1703, 0.5859], ["C", 0.3343, 0.5066, 0.5867], ["C", 0.4963, 0.8337, 0.5873], ["C", 0.4965, 0.3338, 0.587], ["C", 0.6659, 0.6705, 0.5879], ["C", 0.8307, 0.9998, 0.5846], ["C", 0.6692, 0.1695, 0.5867], ["C", 0.8284, 0.5019, 0.5871], ["C", 0.9965, 0.8331, 0.5863], ["C", 0.0038, 0.3361, 0.5871], ["Si", 0.1655, 0.6676, 0.5457], ["Si", 0.3328, 1.0, 0.545], ["Si", 0.1668, 0.1682, 0.5451], ["Si", 0.333, 0.501, 0.5455], ["Si", 0.4991, 0.8328, 0.545], ["Si", 0.499, 0.3334, 0.5455], ["Si", 0.6672, 0.6677, 0.5458], ["Si", 0.8329, 0.9995, 0.5444], ["Si", 0.6673, 0.1672, 0.5447], ["Si", 0.8321, 0.5011, 0.5455], ["Si", 0.9988, 0.8319, 0.5454], ["Si", 0.0016, 0.3334, 0.5454], ["C", 0.1667, 0.5, 0.5314], ["C", 0.3333, 0.8333, 0.5314], ["C", 0.1667, 1.0, 0.5314], ["C", 0.3333, 0.3333, 0.5314], ["C", 0.5, 0.6667, 0.5314], ["C", 0.5, 0.1667, 0.5314], ["C", 0.6667, 0.5, 0.5314], ["C", 0.8333, 0.8333, 0.5314], ["C", 0.6667, 1.0, 0.5314], ["C", 0.8333, 0.3333, 0.5314], ["C", 0.0, 0.6667, 0.5314], ["C", 0.0, 0.1667, 0.5314], ["Si", 0.1667, 0.5, 0.4899], ["Si", 0.3333, 0.8333, 0.4899], ["Si", 0.1667, 1.0, 0.4899], ["Si", 0.3333, 0.3333, 0.4899], ["Si", 0.5, 0.6667, 0.4899], ["Si", 0.5, 0.1667, 0.4899], ["Si", 0.6667, 0.5, 0.4899], ["Si", 0.8333, 0.8333, 0.4899], ["Si", 0.6667, 1.0, 0.4899], ["Si", 0.8333, 0.3333, 0.4899], ["Si", 0.0, 0.6667, 0.4899], ["Si", 0.0, 0.1667, 0.4899], ["C", 0.1667, 0.6667, 0.4761], ["C", 0.3333, 0.0, 0.4761], ["C", 0.1667, 0.1667, 0.4761], ["C", 0.3333, 0.5, 0.4761], ["C", 0.5, 0.8333, 0.4761], ["C", 0.5, 0.3333, 0.4761], ["C", 0.6667, 0.6667, 0.4761], ["C", 0.8333, 0.0, 0.4761], ["C", 0.6667, 0.1667, 0.4761], ["C", 0.8333, 0.5, 0.4761], ["C", 0.0, 0.8333, 0.4761], ["C", 0.0, 0.3333, 0.4761], ["Si", 0.1667, 0.6667, 0.4348], ["Si", 0.3333, 0.0, 0.4348], ["Si", 0.1667, 0.1667, 0.4348], ["Si", 0.3333, 0.5, 0.4348], ["Si", 0.5, 0.8333, 0.4348], ["Si", 0.5, 0.3333, 0.4348], ["Si", 0.6667, 0.6667, 0.4348], ["Si", 0.8333, 0.0, 0.4348], ["Si", 0.6667, 0.1667, 0.4348], ["Si", 0.8333, 0.5, 0.4348], ["Si", 0.0, 0.8333, 0.4348], ["Si", 0.0, 0.3333, 0.4348], ["C", 1.0, 0.5, 0.4211], ["C", 0.1667, 0.8333, 0.4211], ["C", 0.0, 0.0, 0.4211], ["C", 0.1667, 0.3333, 0.4211], ["C", 0.3333, 0.6667, 0.4211], ["C", 0.3333, 0.1667, 0.4211], ["C", 0.5, 0.5, 0.4211], ["C", 0.6667, 0.8333, 0.4211], ["C", 0.5, 1.0, 0.4211], ["C", 0.6667, 0.3333, 0.4211], ["C", 0.8333, 0.6667, 0.4211], ["C", 0.8333, 0.1667, 0.4211], ["Si", 1.0, 0.5, 0.3797], ["Si", 0.1667, 0.8333, 0.3797], ["Si", 0.0, 0.0, 0.3797], ["Si", 0.1667, 0.3333, 0.3797], ["Si", 0.3333, 0.6667, 0.3797], ["Si", 0.3333, 0.1667, 0.3797], ["Si", 0.5, 0.5, 0.3797], ["Si", 0.6667, 0.8333, 0.3797], ["Si", 0.5, 1.0, 0.3797], ["Si", 0.6667, 0.3333, 0.3797], ["Si", 0.8333, 0.6667, 0.3797], ["Si", 0.8333, 0.1667, 0.3797], ["C", 0.1667, 0.6667, 0.3658], ["C", 0.3333, 0.0, 0.3658], ["C", 0.1667, 0.1667, 0.3658], ["C", 0.3333, 0.5, 0.3658], ["C", 0.5, 0.8333, 0.3658], ["C", 0.5, 0.3333, 0.3658], ["C", 0.6667, 0.6667, 0.3658], ["C", 0.8333, 0.0, 0.3658], ["C", 0.6667, 0.1667, 0.3658], ["C", 0.8333, 0.5, 0.3658], ["C", 0.0, 0.8333, 0.3658], ["C", 0.0, 0.3333, 0.3658], ["H", 0.1667, 0.6667, 0.3424], ["H", 0.3333, 0.0, 0.3424], ["H", 0.1667, 0.1667, 0.3424], ["H", 0.3333, 0.5, 0.3424], ["H", 0.5, 0.8333, 0.3424], ["H", 0.5, 0.3333, 0.3424], ["H", 0.6667, 0.6667, 0.3424], ["H", 0.8333, 0.0, 0.3424], ["H", 0.6667, 0.1667, 0.3424], ["H", 0.8333, 0.5, 0.3424], ["H", 0.0, 0.8333, 0.3424], ["H", 0.0, 0.3333, 0.3424], ["Si", 0.0016, 0.4935, 0.9991], ["Si", 0.1648, 0.8338, 0.9979], ["Si", 0.0017, 0.996, 0.0006], ["Si", 0.1649, 0.3261, 0.9991], ["Si", 0.3381, 0.6682, 0.9987], ["Si", 0.3356, 0.1718, 0.9992], ["Si", 0.5073, 0.4958, 0.0001], ["Si", 0.6696, 0.8277, 0.001], ["Si", 0.5038, 0.9975, 0.0011], ["Si", 0.6665, 0.3279, 0.0013], ["Si", 0.832, 0.6654, 0.9994], ["Si", 0.8338, 0.1633, 0.0018], ["C", 0.168, 0.6659, 0.0112], ["C", 0.3345, 0.0003, 0.0117], ["C", 0.1676, 0.164, 0.0139], ["C", 0.3357, 0.4973, 0.0111], ["C", 0.5025, 0.8303, 0.0148], ["C", 0.5021, 0.3306, 0.0153], ["C", 0.6681, 0.6629, 0.0147], ["C", 0.8348, 0.9968, 0.0139], ["C", 0.668, 0.164, 0.0147], ["C", 0.8358, 0.4986, 0.0121], ["C", 0.9996, 0.8288, 0.0139], ["C", 0.0025, 0.3309, 0.0147], ["Si", 0.1668, 0.6667, 0.0541], ["Si", 0.3331, 0.0002, 0.0543], ["Si", 0.1669, 0.1664, 0.0551], ["Si", 0.3338, 0.4995, 0.0541], ["Si", 0.5004, 0.8325, 0.0554], ["Si", 0.5, 0.3327, 0.0556], ["Si", 0.6669, 0.6659, 0.0555], ["Si", 0.8335, 0.9993, 0.0552], ["Si", 0.6666, 0.1661, 0.0556], ["Si", 0.834, 0.5002, 0.0545], ["Si", 0.9998, 0.8322, 0.055], ["Si", 0.0009, 0.333, 0.0554], ["C", 0.1667, 0.5, 0.0688], ["C", 0.3333, 0.8333, 0.0688], ["C", 0.1667, 1.0, 0.0688], ["C", 0.3333, 0.3333, 0.0688], ["C", 0.5, 0.6667, 0.0688], ["C", 0.5, 0.1667, 0.0688], ["C", 0.6667, 0.5, 0.0688], ["C", 0.8333, 0.8333, 0.0688], ["C", 0.6667, 1.0, 0.0688], ["C", 0.8333, 0.3333, 0.0688], ["C", 0.0, 0.6667, 0.0688], ["C", 0.0, 0.1667, 0.0688], ["Si", 0.1667, 0.5, 0.1103], ["Si", 0.3333, 0.8333, 0.1103], ["Si", 0.1667, 1.0, 0.1103], ["Si", 0.3333, 0.3333, 0.1103], ["Si", 0.5, 0.6667, 0.1103], ["Si", 0.5, 0.1667, 0.1103], ["Si", 0.6667, 0.5, 0.1103], ["Si", 0.8333, 0.8333, 0.1103], ["Si", 0.6667, 1.0, 0.1103], ["Si", 0.8333, 0.3333, 0.1103], ["Si", 0.0, 0.6667, 0.1103], ["Si", 0.0, 0.1667, 0.1103], ["C", 0.1667, 0.6667, 0.1241], ["C", 0.3333, 0.0, 0.1241], ["C", 0.1667, 0.1667, 0.1241], ["C", 0.3333, 0.5, 0.1241], ["C", 0.5, 0.8333, 0.1241], ["C", 0.5, 0.3333, 0.1241], ["C", 0.6667, 0.6667, 0.1241], ["C", 0.8333, 0.0, 0.1241], ["C", 0.6667, 0.1667, 0.1241], ["C", 0.8333, 0.5, 0.1241], ["C", 0.0, 0.8333, 0.1241], ["C", 0.0, 0.3333, 0.1241], ["Si", 0.1667, 0.6667, 0.1655], ["Si", 0.3333, 0.0, 0.1655], ["Si", 0.1667, 0.1667, 0.1655], ["Si", 0.3333, 0.5, 0.1655], ["Si", 0.5, 0.8333, 0.1655], ["Si", 0.5, 0.3333, 0.1655], ["Si", 0.6667, 0.6667, 0.1655], ["Si", 0.8333, 0.0, 0.1655], ["Si", 0.6667, 0.1667, 0.1655], ["Si", 0.8333, 0.5, 0.1655], ["Si", 0.0, 0.8333, 0.1655], ["Si", 0.0, 0.3333, 0.1655], ["C", 1.0, 0.5, 0.1791], ["C", 0.1667, 0.8333, 0.1791], ["C", 0.0, 0.0, 0.1791], ["C", 0.1667, 0.3333, 0.1791], ["C", 0.3333, 0.6667, 0.1791], ["C", 0.3333, 0.1667, 0.1791], ["C", 0.5, 0.5, 0.1791], ["C", 0.6667, 0.8333, 0.1791], ["C", 0.5, 1.0, 0.1791], ["C", 0.6667, 0.3333, 0.1791], ["C", 0.8333, 0.6667, 0.1791], ["C", 0.8333, 0.1667, 0.1791], ["Si", 1.0, 0.5, 0.2206], ["Si", 0.1667, 0.8333, 0.2206], ["Si", 0.0, 0.0, 0.2206], ["Si", 0.1667, 0.3333, 0.2206], ["Si", 0.3333, 0.6667, 0.2206], ["Si", 0.3333, 0.1667, 0.2206], ["Si", 0.5, 0.5, 0.2206], ["Si", 0.6667, 0.8333, 0.2206], ["Si", 0.5, 1.0, 0.2206], ["Si", 0.6667, 0.3333, 0.2206], ["Si", 0.8333, 0.6667, 0.2206], ["Si", 0.8333, 0.1667, 0.2206], ["C", 0.1667, 0.6667, 0.2344], ["C", 0.3333, 0.0, 0.2344], ["C", 0.1667, 0.1667, 0.2344], ["C", 0.3333, 0.5, 0.2344], ["C", 0.5, 0.8333, 0.2344], ["C", 0.5, 0.3333, 0.2344], ["C", 0.6667, 0.6667, 0.2344], ["C", 0.8333, 0.0, 0.2344], ["C", 0.6667, 0.1667, 0.2344], ["C", 0.8333, 0.5, 0.2344], ["C", 0.0, 0.8333, 0.2344], ["C", 0.0, 0.3333, 0.2344], ["H", 0.1667, 0.6667, 0.2579], ["H", 0.3333, 0.0, 0.2579], ["H", 0.1667, 0.1667, 0.2579], ["H", 0.3333, 0.5, 0.2579], ["H", 0.5, 0.8333, 0.2579], ["H", 0.5, 0.3333, 0.2579], ["H", 0.6667, 0.6667, 0.2579], ["H", 0.8333, 0.0, 0.2579], ["H", 0.6667, 0.1667, 0.2579], ["H", 0.8333, 0.5, 0.2579], ["H", 0.0, 0.8333, 0.2579], ["H", 0.0, 0.3333, 0.2579], ["O", 0.4222, 0.0065, 0.8942], ["O", 0.9353, 0.5936, 0.6812], ["O", 0.9699, 0.4433, 0.7669], ["Ta", 0.5231, 0.3483, 0.7671], ["Si", 0.4619, 0.5309, 0.8978], ["Ta", 0.0588, 0.903, 0.9322], ["O", 0.0215, 0.9885, 0.7859], ["O", 0.9108, 0.2423, 0.7243], ["Si", 0.9343, 0.116, 0.7059], ["O", 0.9814, 0.4907, 0.6338], ["O", 0.1465, 0.6876, 0.7407], ["O", 0.4564, 0.6234, 0.822], ["Si", 0.7556, 0.6472, 0.7335], ["Si", 0.4314, 0.467, 0.8328], ["N", 0.9873, 0.0949, 0.8382], ["O", 0.3652, 0.6987, 0.9629], ["O", 0.7371, 0.6482, 0.6976], ["Ta", 0.4852, 0.6121, 0.7796], ["O", 0.372, 0.1893, 0.7906], ["O", 0.1647, 0.102, 0.9191], ["O", 0.1928, 0.892, 0.8217], ["O", 0.134, 0.3022, 0.8773], ["O", 0.2965, 0.7756, 0.6892], ["N", 0.656, 0.8104, 0.963], ["Si", 0.2746, 0.6345, 0.6714], ["O", 0.0762, 0.1446, 0.6839], ["O", 0.071, 0.5182, 0.8882], ["Si", 0.9838, 0.31, 0.9508], ["Si", 0.9979, 0.6019, 0.76], ["Si", 0.8661, 0.6932, 0.6735], ["O", 0.8466, 0.1505, 0.6342], ["O", 0.9935, 0.0033, 0.6329], ["O", 0.1152, 0.5001, 0.6801], ["O", 0.8677, 0.5885, 0.7397], ["N", 0.137, 0.3024, 0.9609], ["O", 0.8427, 0.176, 0.9662], ["Si", 0.2399, 0.2541, 0.9394], ["Ta", 0.1298, 0.0268, 0.6616], ["Si", 0.9608, 0.4692, 0.6684], ["N", 0.6003, 0.5477, 0.7526], ["O", 0.5361, 0.3142, 0.9146], ["O", 0.0082, 0.9857, 0.9654], ["Si", 0.9239, 0.9493, 0.8151], ["O", 0.8277, 0.207, 0.8003], ["Si", 0.7268, 0.7279, 0.9409], ["O", 0.3409, 0.3958, 0.9182], ["O", 0.8658, 0.8367, 0.9201], ["O", 0.3701, 0.3224, 0.6813], ["O", 0.0008, 0.4627, 0.9635], ["O", 0.4201, 0.6481, 0.8861], ["N", 0.5334, 0.1824, 0.846], ["O", 0.6002, 0.0613, 0.6542], ["Ta", 0.439, 0.1812, 0.8804], ["O", 0.6686, 0.0515, 0.7555], ["O", 0.8225, 0.3144, 0.6759], ["O", 0.2858, 0.0467, 0.6933], ["Si", 0.1604, 0.2108, 0.8512], ["O", 0.2637, 0.3432, 0.8288], ["O", 0.6209, 0.9628, 0.8564], ["O", 0.375, 0.5642, 0.6786], ["O", 0.5399, 0.4863, 0.9647], ["O", 0.8237, 0.6746, 0.6387], ["O", 0.6729, 0.3094, 0.7618], ["O", 0.6129, 0.6198, 0.9162], ["Si", 0.9904, 0.9447, 0.7518], ["O", 0.1556, 0.8653, 0.6372], ["Ta", 0.3712, 0.072, 0.82], ["Si", 0.5188, 0.8409, 0.9521], ["O", 0.4042, 0.9559, 0.7417], ["O", 0.2114, 0.358, 0.6373], ["O", 0.1503, 0.844, 0.962], ["O", 0.4943, 0.4967, 0.6359], ["Ta", 0.8204, 0.2494, 0.7595], ["Ta", 0.2401, 0.8628, 0.7198], ["O", 0.9118, 0.8034, 0.8281], ["O", 0.8811, 0.26, 0.8616], ["O", 0.9929, 0.0758, 0.7353], ["O", 0.6679, 0.8651, 0.6358], ["Si", 0.0128, 0.3468, 0.8848], ["N", 0.3497, 0.2168, 0.9619], ["O", 0.4822, 0.4577, 0.8668], ["O", 0.2719, 0.7654, 0.8666], ["O", 0.4808, 0.779, 0.7664], ["O", 0.321, 0.4674, 0.7691], ["O", 0.5456, 0.8734, 0.9181], ["O", 0.0837, 0.778, 0.903], ["O", 0.5196, 0.9826, 0.9658], ["Si", 0.6575, 0.2299, 0.6639], ["O", 0.7639, 0.9298, 0.811], ["O", 0.3002, 0.151, 0.6359], ["N", 0.2666, 0.1326, 0.8579], ["O", 0.9506, 0.2829, 0.9168], ["O", 0.3095, 0.6767, 0.6367], ["Si", 0.5085, 0.9414, 0.767], ["O", 0.9959, 0.8542, 0.6822], ["Ta", 0.7989, 0.1006, 0.8348], ["Si", 0.1051, 0.6784, 0.8782], ["Si", 0.524, 0.3346, 0.9494], ["O", 0.4689, 0.9869, 0.7978], ["O", 0.6474, 0.3136, 0.9656], ["Si", 0.7319, 0.0139, 0.656], ["O", 0.8291, 0.8072, 0.7478], ["O", 0.0076, 0.6476, 0.8491], ["O", 0.5304, 0.4546, 0.8057], ["O", 0.5625, 0.2386, 0.6903], ["O", 0.8195, 0.6775, 0.9631], ["O", 0.4111, 0.252, 0.7338], ["O", 0.0025, 0.6791, 0.7904], ["Si", 0.4085, 0.2183, 0.6996], ["Si", 0.031, 0.7545, 0.8221], ["N", 0.7855, 0.005, 0.6885], ["Ta", 0.4629, 0.8517, 0.8811], ["Si", 0.3588, 0.431, 0.6586], ["O", 0.6501, 0.3193, 0.6358], ["O", 0.1142, 0.9126, 0.7398]]}, "definitions": "The barrier for holes is the channel's valence edge less the insulator's, and that for electrons is the insulator's conduction edge less the channel's. By our own rule, the glass's valence edge passes over one filled level for every 20 anions, which in oxides usually puts it 0.2 to 0.7 eV under the highest, and with nitrogen can put it further. Its conduction edge passes over up to as many empty levels that are spread over fewer than ten atoms.", "run_times": ["r²SCAN and HSE06 on the channel's crystal (8 atoms): 8 s on 16 vCPUs (Intel Xeon).", "melt, quench and vibrations of the glass with PET-MAD, 6 runs (110 atoms): 2,217 to 2,674 s each on 4 vCPUs (AMD EPYC).", "r²SCAN relaxation of the glass in the DFT code, 6 runs (110 atoms): 264 to 508 s each on 16 vCPUs (AMD EPYC, Intel Xeon).", "levels of the glass in the DFT code, once with HSE06 and twice with dielectric-dependent PBE0, 6 runs (110 atoms): 208 to 388 s each on 16 vCPUs (AMD EPYC, Intel Xeon).", "melt and quench of the insulator on the channel with PET-MAD, 10 runs (283 atoms): 765 to 2,012 s each on 16 vCPUs (AMD EPYC, Intel Xeon).", "r²SCAN relaxation of the stack in the DFT code, 10 runs (379 atoms): 174 to 486 s each on 16 vCPUs (AMD EPYC, Intel Xeon)."]}